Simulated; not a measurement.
{"formula": "ZnAlON", "space_group": "Pmc2_1", "property": "point defect", "of": {"defect": "Al vacancy"}, "method": {"name": "HSE06 supercell at one k-point, with the atoms held where r²SCAN left them after a search in PBEsol, and corrected for its size", "program": "VASP 6.6.1, with our DFT code for the band gap and the permittivities, and pydefect 0.10.1 for the correction"}, "notes": ["Charges from +3 to −3 were calculated, in a supercell of 64 atoms whose images lie 9.8 Å apart. There, at one mean-value k-point, away from Γ, VASP relaxed 49 defect structures with PBEsol, and then, with r²SCAN, the best at each charge that the defect held. A relaxation stops, often at its first step in the second functional, once it is predicted to gain under 4 meV more in the first or 8 meV in the second, and that gain is counted. One that runs out of steps may have up to 50 meV left. The size correction (after Kumagai and Oba) uses a static permittivity of 8.4 to 10.0 by axis.", "At a charge of −1 or above, the vacancy's holes can bond the anions around it in many ways. So further starting structures brought those anions together, or moved one towards the empty site. The most promising new structures, if any, were also relaxed in r²SCAN, and count where it finds them clearly lower. A still lower one isn't ruled out.", "The remaining notes are on the crystal's structure and ground state.", "The gap of an oxide of Zn, Cd, In or tetravalent Sn in r²SCAN is often half the real one."], "caution": "Some of these results are doubtful; see the notes after them.", "values": {"host_band_gap_eV": 3.44, "stable_charges": [3, 1, -1, -2, -3], "transition_levels": [{"charges": "+3/+1", "above_valence_band_eV": 1.05, "below_conduction_band_eV": 2.39}, {"charges": "+1/-1", "above_valence_band_eV": 1.07, "below_conduction_band_eV": 2.37}, {"charges": "-1/-2", "above_valence_band_eV": 1.86, "below_conduction_band_eV": 1.58}, {"charges": "-2/-3", "above_valence_band_eV": 3.0, "below_conduction_band_eV": 0.44}]}, "structure": {"cell": {"a": 3.146, "b": 5.514, "c": 5.084}, "sites": [["Zn", "2a", 0, 0.1504, 0], ["Al", "2b", 0.5, 0.3352, 0.4872], ["O", "2b", 0.5, 0.3609, 0.8456], ["N", "2a", 0, 0.1899, 0.3849]], "relaxed_in": "r²SCAN", "starting_structure": "a calculated one from the Open Quantum Materials Database"}, "ground_state": {"method": "r²SCAN", "program": "our DFT code", "energy_above_hull_meV_per_atom": 0, "magnetic_order": "none"}, "notes_on_the_results": {"notes": ["VASP then ran HSE06 on seven of the defect's structures and on the perfect cell, with the atoms held. Those are the states that were stable in r²SCAN or might become so, and the hybrid hasn't tested any other charge. The valence-band top is the perfect cell's highest level, moved by r²SCAN's step from its k-point to the true top, and the gap of 3.4 eV is HSE06's by our DFT code.", "As the Fermi level rises through the gap, the defect's charge goes from +3 to +1, then −1, then −2, then −3. (+3/+1) lies 1.05 eV above the valence-band top and 2.39 eV below the conduction-band bottom. It takes more than one electron at once (negative U), and there the charge +2 lies 0.13 eV higher. (+1/−1) lies 1.07 eV above the valence-band top and 2.37 eV below the conduction-band bottom. It takes more than one electron at once (negative U), and there the charge 0 lies 0.73 eV higher. (−1/−2) lies 1.86 eV above the valence-band top and 1.58 eV below the conduction-band bottom. (−2/−3) lies 3.00 eV above the valence-band top and 0.44 eV below the conduction-band bottom.", "Counting from the valence-band top, the study from r²SCAN's energies, in the same gap, has (+3/−1) at 1.04 eV; (−1/−2) at 1.98 eV; (−2/−3) at 3.09 eV.", "At a charge of −3, one Zn atom nearby moves 3.0 Å, into the empty site, and then has 2 N at 1.87 to 1.94 Å and 2 O at 2.07 to 2.12 Å. At a charge of −2, with one unpaired electron and 83% of the atoms' spin on one N, one Zn atom nearby moves 3.0 Å, into the empty site, and then has 2 N at 1.92 Å and 2 O at 2.02 to 2.06 Å. At a charge of −1, with two unpaired electrons and 82% of the atoms' spin on two N, one Zn atom nearby moves 3.1 Å, into the empty site, and then has 2 N at 1.92 Å and 2 O at 2.04 Å. At a charge of +1, one N atom nearby moves 2.1 Å, into the empty site, and then has 1 N at 1.15 Å. At a charge of +3, one N atom nearby moves 1.9 Å, into the empty site, and then has 1 N at 1.14 Å.", "At a charge of +3, HSE06 leaves a force of 2.4 eV/Å, net of any in the perfect cell, on an atom, so that state might gain up to some tenths of an eV by relaxing.", "Each charge's spin was chosen at a k-point that splits degenerate levels, and in PBEsol unless another came close there, so a higher one may be the true one. At a charge of −3, −2 and −1 it has in effect become Zn on Al's site beside a vacancy of Zn. No barrier to that change was calculated, so a plain vacancy may persist, with other levels. Only the nearest neighbours are listed, so longer bonds may be left out.", "HSE06 often makes so wide a gap too narrow, by a few tenths of an eV or, in the widest, by over 2 eV, so levels may lie further from one edge or both than is given, and one just inside the true gap may be missed."], "on_the_method": {"known_error": "This sort of defect wasn't checked systematically, but donors' levels deeper than 0.1 eV were 0.3 eV from measured ones on average, and anion vacancies' 0.5 eV."}}, "run_times": {"this_property": ["Our DFT code, r²SCAN single point (8 atoms, 108 k-points): 6 s on 4 vCPUs (AMD EPYC).", "Our DFT code, HSE06 single point with band energies (8 atoms, 108 k-points, bands at 4 k-points): 34 s on 16 vCPUs (AMD EPYC).", "Our DFT code, r²SCAN single point with band energies (8 atoms, 250 k-points, bands at 4 k-points): 9 s on 4 vCPUs (AMD EPYC).", "Our DFT code, r²SCAN DFPT Γ-point phonons, permittivity and Born charges with their ground state (8 atoms, 168 k-points, further k-points of its own for the field's response): 18 s on 16 vCPUs (AMD EPYC).", "pydefect, finite-size charge corrections, 61 runs: 2 to 3 s each on 4 vCPUs (AMD EPYC), summing to 2.1 min.", "Its runs, timed or not, include those on the perfect crystal, and the semilocal search for the defect's structures."]}}